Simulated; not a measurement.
{"defect": "a vacancy of O", "passivant": "F", "place": "1.0 Å into the amorphous HfO₂ from interface 1, amorphous InGaZn₄O₇ under amorphous HfO₂", "stack": "amorphous HfO₂ on amorphous InGaZn₄O₇", "series": ["the passivants of one O vacancy (at O191, a vacancy of O) in a stack of amorphous HfO₂ on amorphous InGaZn₄O₇, by the passivant", "F at the O vacancy of amorphous HfO₂ in a stack of amorphous HfO₂ on amorphous InGaZn₄O₇, by its depth at interface 1, amorphous InGaZn₄O₇ under amorphous HfO₂"], "model": "The clean cell has 263 atoms and is 11.0 × 11.0 Å in the plane. It repeats 14 Å of amorphous InGaZn₄O₇ and 12 Å of amorphous HfO₂, with no vacuum. The periodic stack has 14 Å of amorphous InGaZn₄O₇ and 12 Å of amorphous HfO₂, with two abrupt interfaces and no hydrogen. Both glasses were melted and quenched together, with walls to keep their cations from mixing, on the learned potential NEP89, and then annealed on the learned potential PET-MAD, while a restraint kept the layers from polarising along the normal. This one was chosen from 10 that r²SCAN relaxed, by their energies, gaps, built-in fields and odd coordinations. r²SCAN aged it by keeping whichever of 560 local disturbances lowered it, and relaxed its atoms and its period at a fixed area. It is one model of many possible local structures.", "method": "Plane-wave PAW DFT in our DFT code, with waves that fade out about a cutoff of 510 eV and end at 561, the one k-point (¼, ¼, ¼) and 0.01 eV of Gaussian smearing. The meta-GGA r²SCAN and the screened hybrid HSE06 each relaxed all the atoms, at a fixed lattice. The learned potential PET-MAD, which knows no charge, relaxed 72 starts of the bare defect and 44 with the passivant, and proposed their forms. Rough neutral single points, and then the relaxed states' orbitals, suggested which charges could be stable with the Fermi level between about 0.0 and 4.1 eV on HSE06's scale below. No charge past ±4 was tried, nor past ±2 in a cell that differs from the clean one only by an O atom or an added H. r²SCAN relaxed the likeliest forms, and any that were built by rule, with the charge +2, +1 or 0 when bare and +1 or 0 with the passivant. In each charge that the bare defect or the passivated one held, it also relaxed any new form among the lowest two that another learned potential found from those forms and 32 or more distortions. For the bare and the passivated defect that search had two rounds, whose starts and forms are counted together, repeats included. The second had more and other distortions, and handed up to twice as many forms to r²SCAN. HSE06 relaxed the lowest of them, and further starts. Each charge's lowest state was then solved again with a free spin and a search for lower electronic states. A charge counts only if it stays at the defect, and its periodic images are removed by this study's own solution of Komsa and Pasquarello's model for layered dielectrics. The single points are only of the charges that HSE06 holds. So small a cell can't show a shallow level. A layer's band edges are calculated apart, in the same functional on a k-mesh, and lined up by the potential at its inner atoms. They are the bulk material's, and lack a thin layer's confinement, though a monolayer's are those of the lone sheet. A crystal's have r²SCAN's shift from spin–orbit coupling, which nothing else has, and a glass's lie in the tails of its bands. No energy has vibrations or temperature.", "known_errors": "Against 10 measured activation energies of H₂'s reaction with dangling bonds and of the H's loss, with zero-point terms, HSE06 was 0.35 eV off on average (16% of their size). That missed our marks, but beat predicting no change between like cases. The others' mean misses were: HISS 0.36 eV (17%), r²SCAN 0.39 eV (18%). At the Si and Ge of a channel, its barriers counted from H₂ in the gas were on average 0.33 eV too low (21%), and its energies to free an H atom 0.48 eV too high (18%). Some of the measured barriers count from H₂ dissolved in the oxide, which could move that first error by 0.1 eV (6%) either way. Those are all in Si, SiGe, SiC or SiO₂, and no other material's, passivant's or step's energy was checked. r²SCAN's anharmonic X–H stretches were on average 2.6% from 12 measured ones, some of them on free surfaces. That failed our check, as it did no better between like cases than predicting no change. Against 10 measured levels of dangling bonds at Si and SiC under SiO₂, HSE06 was 0.58 eV off on average (28% of the gap). That failed our check, as it did no better between like cases than predicting no change. On Si its +1/0 levels were on average 0.31 eV too low (28%), and its 0/−1 levels 0.13 eV too high (12%). On SiC those of a C adatom over a second-layer C, which may not be the measured centre, were 2.01 eV too high (62%). Against 46 measured levels of main-group defects in bulk crystals, placed in the middle of such stacks' channels, HSE06 gave a value for 43, and was 0.13 eV off on average (7% of the gap). That missed our marks, but beat predicting no change between like cases. Against 24 measured levels of transition metals placed likewise, HSE06 was 0.18 eV off on average (13% of the gap). That passed our check. Against 9 measured levels in insulators, which are less surely assigned, HSE06 gave a value for 7, and was 0.54 eV off on average (8% of the insulator's calculated gap), mostly too low. That missed our marks, but beat predicting no change between like cases. Against 36 measured valence offsets at insulators, HSE06 was 0.73 eV off on average (36% of their size), mostly too low. That missed our marks, but beat predicting no change between like cases. HSE06's isotropic hyperfine couplings were a median of 22% from 9 measured ones. That missed our marks, but beat predicting no change between like cases. A 4×4 k-mesh moved r²SCAN's formation energies of seven defects by up to 0.03 eV (about 1%) in a stack on Si that is 12 Å wide, and a Si vacancy's by 0.18 eV (about 5%) in one of 11 Å. The search for forms had one round unless the method says two, and it can miss a lower one, above all in a glass. After one round, a harder search put some charge over 0.1 eV lower in r²SCAN in 18 of 70 random defects, by 0.55 eV on average (19% of those formation energies) and up to 1.3. After two, a third round did so in 8 of 50 others, by 0.47 eV on average (23% of those formation energies) and up to 1.0. A state with fewer than two unpaired electrons had our DFT code's light search for lower electronic states, and its standard one lowered none of 180 such states. In 139 defects, VASP's r²SCAN levels on the same structures differed by 0.02 eV on average (0.8% of the first layer's HSE06 gap). In 73 cases drawn at random, a wider search from another seed found a passivated form over 0.1 eV lower in r²SCAN for 21, by up to 3.44 eV (74% of its binding energy). In 69 cases, VASP's r²SCAN binding energy on the same structures differed by 0.03 eV on average (0.5%).", "notes": ["The lone interstitial: In HSE06's charge −1 it brings the new bonds Zn59–O122, O139–Hf175, Hf158–F264, Hf159–F264 and Hf172–F264. Charge +1 is lower in part of the gap, with holes in a new bond between two of the stack's anions beside the F. At the valence edge only the ion is used, since such a glass can trap holes in that way by itself.", "Where a charge has rebonded, that goes into its binding and reaction energies too.", "In HSE06 the valence band of amorphous HfO₂ reaches into the gap of amorphous InGaZn₄O₇, to 0.27 eV, so a level or a Fermi level under that lies in that band.", "Bare: In HSE06's charge +2 every held start rebonded, so that the defect left the site at which it was made, or spread into the glass. A level to a charge that stayed includes that rearrangement, which needn't be undone when the carrier returns.", "Bare: No vacancy was annealed. An ionic glass can close up around an ionised one, so charge +2 may reach lower forms, which would raise its levels. In two bulk cells of amorphous IGZO, anneals gained 0.5 to 0.9 eV, though much of that may have been the glass's own ageing.", "Bare: The defect may have further levels in its own layer's wider gap, since a charge whose orbital lies in the bands of amorphous InGaZn₄O₇ can't be kept on it here.", "Bare: At a level outside the gap of amorphous InGaZn₄O₇, one of the two charges would in time give its carrier to those bands. It stays at the defect here, since this thin cell's gap is wider or its own atoms hold it.", "With the passivant: Other charges were tried only in r²SCAN, which gave none that HSE06 took up. This cell can't show a shallow level.", "With the passivant: The defect may have further levels in its own layer's wider gap, since a charge whose orbital lies in the bands of amorphous InGaZn₄O₇ can't be kept on it here.", "Bare: In a separate study, in a cell of twice the area, charge +1 didn't stay at the defect or gave no result, so it may be bound only by the small cell."], "conventions": "Edges, levels and orbitals count from each functional's own valence edge of amorphous InGaZn₄O₇, where that layer comes nearest to the bare defect, though a lone interstitial inside that layer counts from the edge at its own place. A built-in field makes that edge vary with depth, which moves any energy that changes the charge. A binding energy is what it takes to remove the passivant, and a reaction energy is negative where passivation gives energy off. An energy at an edge or at mid-gap has the Fermi level there in amorphous InGaZn₄O₇, and each defect in its lowest held charge. Atoms keep their numbers in the clean stack, added ones follow those, and z runs across the layers. Each near atom is at its periodic image nearest the defect, so a bond may cross the cell's edge. An IAO charge is an atom's charge in our DFT code's intrinsic atomic orbitals.", "band_edges_eV": {"HSE06": {"amorphous InGaZn₄O₇": {"valence": 0.0, "conduction": 2.47}, "amorphous HfO₂": {"valence": 0.27, "conduction": 5.82}}, "HISS": {"amorphous InGaZn₄O₇": {"valence": 0.0, "conduction": 3.4}, "amorphous HfO₂": {"valence": 0.31, "conduction": 6.66}}, "TASK": {"amorphous InGaZn₄O₇": {"valence": 0.0, "conduction": 2.25}, "amorphous HfO₂": {"valence": 0.09, "conduction": 5.4}}, "r²SCAN": {"amorphous InGaZn₄O₇": {"valence": 0.0, "conduction": 1.32}, "amorphous HfO₂": {"valence": 0.13, "conduction": 4.57}}}, "binding_energy_eV": {"against a free F atom": {"with both in charge +1": {"HSE06": 6.94, "HISS": 7.24}, "at the valence edge": {"HSE06": 1.71, "HISS": 1.26, "r²SCAN": 2.98}, "at mid-gap": {"HSE06": 2.95, "HISS": 2.96, "r²SCAN": 3.64}, "at the conduction edge": {"HSE06": 4.19, "HISS": 4.66, "r²SCAN": 4.3}}}, "reaction_energy_at_mid-gap_eV": {"exchanging atoms with F₂ molecules": {"HSE06": -2.17, "HISS": -2.31, "r²SCAN": -2.78}}, "effect on the gap of amorphous InGaZn₄O₇": {"bare, it has the charge +2 across the gap, as a fixed charge or an ionised donor; with the passivant, it has the charge +1 across the gap, as a fixed charge or an ionised donor": ["HSE06", "HISS", "r²SCAN"]}, "lowest_held_charges_as_the_Fermi_level_rises_through_that_gap": {"bare": {"HSE06": ["+2"], "HISS": ["+2"], "TASK": ["+2"], "r²SCAN": ["+2"]}, "passivated": {"HSE06": ["+1"], "HISS": ["+1"], "r²SCAN": ["+1"]}}, "charge_transition_levels_eV": {"bare": {"+2/+1, which are never the lowest together in HSE06": {"HSE06": 5.23, "HISS": 5.98, "TASK": 4.43}, "+2/0": {"HSE06": 3.93, "HISS": 4.61, "TASK": 3.23, "r²SCAN": 2.99}, "+1/0, which are never the lowest together in HSE06": {"HSE06": 2.64, "HISS": 3.25, "TASK": 2.02}}, "passivated": "No deep level was found."}, "agreement_of_the_functionals": {"spread_of_the_binding_energy_at_mid-gap": "0.69 eV, or 23% of HSE06's binding energy", "all_give_the_reaction_with_the_elements_one_sign": true, "all_give_one_effect_on_the_gap": true}, "bare_at_mid-gap_in_HSE06": [{"charge": "+2", "net_spin_moment_mu_B": 0, "atoms": [{"atom": "Zn29", "bonds_angstrom": {"O68": 1.949, "O129": 2.047, "O116": 2.077, "O243": 2.258, "O122": 2.263}, "iao_charge": 1.49, "iao_charge_in_the_clean_stack": 1.49}, {"atom": "Hf167", "bonds_angstrom": {"O80": 1.989, "O129": 2.085, "O241": 2.093, "O192": 2.113, "O117": 2.113, "O199": 2.127}, "iao_charge": 1.49, "iao_charge_in_the_clean_stack": 1.48}, {"atom": "Hf150", "bonds_angstrom": {"O80": 1.872, "O195": 2.035, "O239": 2.087, "O245": 2.124, "O243": 2.299, "O196": 2.473}, "iao_charge": 1.53, "iao_charge_in_the_clean_stack": 1.57}, {"atom": "Zn24", "bonds_angstrom": {"O84": 1.96, "O129": 1.979, "O236": 2.047, "O78": 2.065}, "bond_angles_degrees": [87.0, 96.5, 97.5, 105.8, 107.7, 146.9], "iao_charge": 1.51, "iao_charge_in_the_clean_stack": 1.5}, {"atom": "O68", "bonds_angstrom": {"Zn36": 1.904, "Zn29": 1.949, "In20": 2.064}, "bond_angles_degrees": [98.2, 99.0, 125.8], "iao_charge": -1.2, "iao_charge_in_the_clean_stack": -1.2}, {"atom": "Zn26", "bonds_angstrom": {"O78": 1.894, "O192": 1.946, "O127": 1.947, "O256": 2.218}, "bond_angles_degrees": [91.9, 93.0, 95.4, 114.9, 115.2, 128.8], "iao_charge": 1.49, "iao_charge_in_the_clean_stack": 1.5}, {"atom": "O129", "bonds_angstrom": {"Zn24": 1.979, "Zn28": 2.039, "Zn29": 2.047, "Hf167": 2.085}, "bond_angles_degrees": [98.1, 98.2, 98.9, 105.5, 106.6, 142.3], "iao_charge": -1.16, "iao_charge_in_the_clean_stack": -1.21}, {"atom": "Zn32", "bonds_angstrom": {"O117": 1.913, "O81": 2.053, "O92": 2.077, "O190": 2.108}, "bond_angles_degrees": [79.6, 83.7, 108.3, 108.5, 117.6, 133.8], "iao_charge": 1.51, "iao_charge_in_the_clean_stack": 1.52}], "distances_across_the_defect_angstrom": {"Zn29–Hf167": 3.31, "Zn29–Hf150": 3.76, "Hf167–Hf150": 3.77}, "new_bonds_angstrom": {"Zn24–O78": 2.06, "Zn26–O256": 2.22, "Zn29–O129": 2.05, "Zn64–O97": 2.25, "O80–Hf167": 1.99, "O133–Hf144": 2.75, "Hf150–O243": 2.3, "Hf171–O202": 2.62}, "broken_bonds_angstrom": {"Zn24–O68": 2.83, "Zn26–O129": 3.14, "Zn32–O241": 2.72, "Zn36–O243": 2.75, "O80–Hf159": 4.0, "O80–Hf176": 3.31, "O119–Hf171": 3.09, "Hf147–O229": 2.86, "Hf150–O234": 3.55, "Hf164–O233": 3.0}, "largest_move_of_a_host_atom_angstrom": {"within 5 Å": 1.74, "beyond": 0.45}, "included_correction_for_periodic_images_eV": 0.08}], "passivated_in_HSE06": [{"charge": "+1", "net_spin_moment_mu_B": 0, "atoms": [{"atom": "F264", "bonds_angstrom": {"Zn29": 2.009, "Hf167": 2.186, "Hf150": 2.204}, "bond_angles_degrees": [105.4, 121.7, 132.7], "iao_charge": -0.56}, {"atom": "Ga9", "bonds_angstrom": {"O92": 1.83, "O91": 1.845, "O122": 1.86, "O83": 1.867}, "bond_angles_degrees": [98.4, 101.7, 102.0, 111.0, 114.4, 124.6], "iao_charge": 0.98, "iao_charge_in_the_clean_stack": 0.96}, {"atom": "O241", "bonds_angstrom": {"Hf167": 2.087, "Zn32": 2.096, "Hf169": 2.152}, "bond_angles_degrees": [95.6, 111.7, 139.3], "iao_charge": -0.93, "iao_charge_in_the_clean_stack": -0.92}, {"atom": "Zn24", "bonds_angstrom": {"O84": 1.97, "O129": 1.992, "O236": 2.046, "O78": 2.163}, "bond_angles_degrees": [84.9, 87.2, 96.0, 98.6, 108.1, 155.7], "iao_charge": 1.5, "iao_charge_in_the_clean_stack": 1.5}, {"atom": "O68", "bonds_angstrom": {"Zn29": 1.949, "Zn36": 1.977, "In20": 2.061}, "bond_angles_degrees": [90.2, 96.4, 123.8], "iao_charge": -1.18, "iao_charge_in_the_clean_stack": -1.2}, {"atom": "O80", "bonds_angstrom": {"Hf150": 1.998, "Hf167": 2.171, "Hf176": 2.294}, "bond_angles_degrees": [90.0, 113.7, 126.7], "iao_charge": -0.8, "iao_charge_in_the_clean_stack": -0.8}, {"atom": "Hf159", "bonds_angstrom": {"O251": 2.055, "O200": 2.079, "O247": 2.11, "O196": 2.111, "O82": 2.144, "O75": 2.149}, "iao_charge": 1.54, "iao_charge_in_the_clean_stack": 1.54}], "new_bonds_angstrom": {"Zn24–O78": 2.16, "Zn29–F264": 2.01, "O80–Hf167": 2.17, "Hf150–F264": 2.2, "Hf167–F264": 2.19}, "broken_bonds_angstrom": {"Ga9–O241": 2.66, "Zn24–O68": 2.7, "O80–Hf159": 3.32}, "largest_move_of_a_host_atom_angstrom": {"within 5 Å": 0.92, "beyond": 0.33}, "included_correction_for_periodic_images_eV": 0.01, "near_atoms_angstrom": {"F264": [0.0, 0.0, 0.0], "Zn29": [0.26, -0.58, -1.91], "Hf167": [-0.7, 2.01, 0.51], "Hf150": [0.11, -1.08, 1.92], "O80": [-0.24, 0.85, 2.29], "O243": [-0.32, -2.42, -0.85], "O129": [-1.81, 1.38, -1.25], "O245": [1.79, -1.85, 0.88], "O241": [1.2, 2.52, -0.19], "O195": [-1.46, -2.33, 1.59], "O234": [2.37, 1.03, 1.9], "O116": [1.94, -1.67, -2.04], "O122": [0.47, 1.16, -3.1], "Zn46": [3.25, -0.57, -1.23], "Zn24": [-2.93, -0.09, -2.0], "O192": [-2.65, 2.29, 1.07], "O236": [-3.35, -1.4, -0.49], "O68": [-0.88, -1.2, -3.36], "Hf169": [3.26, 2.22, 0.34], "O91": [3.27, 1.41, -1.76], "Hf176": [1.31, 2.43, 2.91], "Ga9": [1.94, 2.24, -2.73], "Zn36": [-0.5, -3.08, -2.86], "O196": [-0.98, -1.66, 3.97], "Zn32": [0.76, 4.55, -0.5], "In20": [0.1, -0.2, -4.87], "O92": [1.44, 3.99, -2.51], "O78": [-4.65, 1.0, -1.27], "O84": [-3.82, -1.11, -3.43], "O251": [-2.98, 1.14, 4.19], "Hf159": [-1.61, -0.04, 5.17], "O83": [2.81, 2.3, -4.38], "O82": [-0.57, 1.82, 5.41], "O75": [0.21, -0.71, 6.09], "O200": [-3.4, -0.98, 5.66], "O247": [-1.93, 0.25, 7.23]}}], "higher_forms_with_the_passivant": {"charge +1": {"HSE06": [{"eV_higher": 0.14, "net_spin_moment_mu_B": 0, "new_bonds_angstrom": {"Zn29–O122": 2.1, "Hf150–F264": 2.14, "Hf167–F264": 2.13}, "broken_bonds_angstrom": {"Zn24–O68": 2.58}}], "r²SCAN": [{"eV_higher": 0.14, "net_spin_moment_mu_B": 0, "new_bonds_angstrom": {"Hf150–F264": 2.15, "Hf167–F264": 2.14}}, {"eV_higher": 0.21, "net_spin_moment_mu_B": 0, "new_bonds_angstrom": {"Zn24–O78": 2.07, "Zn26–O256": 2.26, "Zn29–O129": 2.12, "Hf150–F264": 2.04, "Hf167–F264": 2.1}, "broken_bonds_angstrom": {"Zn24–O68": 2.81, "Zn26–O129": 3.05, "Hf164–O233": 2.88}}, {"eV_higher": 0.64, "net_spin_moment_mu_B": 0, "new_bonds_angstrom": {"Zn24–O243": 1.97, "Zn29–O122": 1.98, "Zn33–O68": 2.09, "Zn48–O68": 2.18, "Zn64–O97": 2.07, "O82–Hf152": 2.74, "O94–Hf153": 2.52, "O133–Hf144": 2.37, "Hf150–F264": 2.1, "Hf167–F264": 2.09, "Hf171–O202": 2.56, "Hf175–O190": 2.13, "Hf179–O198": 2.78}, "broken_bonds_angstrom": {"In14–O190": 3.65, "Zn24–O68": 4.09, "Zn29–O68": 2.33, "Zn32–O190": 3.07, "Zn48–O97": 2.77, "Zn64–O109": 2.65, "O70–Hf153": 2.84, "O119–Hf171": 3.15, "Hf144–O200": 3.14, "Hf174–O243": 3.85}}]}}, "charges_tried_and_not_held_with_the_passivant": {"r²SCAN": {"0": "an electron lay in the stack's own empty states, wholly or in part"}}, "run_times": ["r²SCAN relaxation in our DFT code, 37 runs (262 to 264 atoms): 108 to 1,215 s each on 16 vCPUs (AMD EPYC, Intel Xeon).", "search of the defect's forms with the learned potential PET-MAD, 7 runs (262 to 264 atoms): 325 to 1,190 s each on 16 vCPUs (AMD EPYC, Intel Xeon).", "r²SCAN single point with a search for lower states in our DFT code, 10 runs (262 to 264 atoms): 173 to 541 s each on 32 vCPUs (AMD EPYC, Intel Xeon).", "r²SCAN rough single points on the proposed forms in our DFT code, 14 runs (262 to 264 atoms): 42 to 342 s each on 16 vCPUs (AMD EPYC).", "relaxations with a learned potential, and not DFT, 13 runs (262 to 264 atoms): 8 to 22 s each on one shared H100.", "HSE06 relaxation in our DFT code, 8 runs (262 to 264 atoms): 27 to 52 s each on one H200.", "HSE06 single point with a search for lower states in our DFT code (263 atoms): 1,211 s on 32 vCPUs (AMD EPYC).", "HSE06 relaxation in our DFT code, 2 runs (262 atoms): 25 to 26 s each on one H100.", "HSE06 single point with a search for lower states in our DFT code, 2 runs (262 atoms): 62 s each on one H100.", "HSE06 single point with a search for lower states in our DFT code, 5 runs (262 to 264 atoms): 58 to 68 s each on one H200.", "HISS single point with a search for lower states in our DFT code, 3 runs (262 atoms): 74 to 95 s each on one H100.", "HISS single point with a search for lower states in our DFT code (263 atoms): 1,617 s on 32 vCPUs (AMD EPYC).", "TASK single point with a search for lower states in our DFT code, 4 runs (262 to 263 atoms): 174 to 620 s each on 32 vCPUs (AMD EPYC).", "HISS single point with a search for lower states in our DFT code (263 atoms): 77 s on one H200.", "HSE06 relaxation in our DFT code (264 atoms): 795 s on 32 vCPUs (AMD EPYC)."]}